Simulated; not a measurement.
{"formula": "FeI2Br", "space_group": "Imm2", "property": "effective masses", "method": {"name": "r²SCAN+U+rVV10 without spin–orbit coupling or phonons, as the bare bands' conductivity masses, averaged over each edge's carriers at 300 K", "program": "The DFT code and BoltzTraP2 26.3.1", "known_error": "We have no test on magnets, whose masses depend strongly on the functional and the U."}, "notes": ["A carrier's mass is the harmonic mean over directions.", "The distance to the next band is the least at one k-point, among the states within 0.1 eV of the edge.", "Spin–orbit coupling on its heavy atoms can change the masses markedly.", "The moments are held in their order, which a real crystal may have lost at 300 K. Another order, even of nearly the same energy, can halve or double a heavy mass.", "Values are capped at 50 mₑ. A heavier mass is only rough, and the interpolation's noise can make it far too light.", "These masses can depend strongly on the U, and with the same U two codes differed by a quarter in one of our tests. Real carriers in such a crystal may hop as small polarons, which are left out.", "The remaining notes are on the crystal's structure and ground state.", "A non-collinear magnetic order, of which none was calculated, may be lower.", "In our tests on five chlorides and bromides, the gap in r²SCAN with a U was up to 1.5 eV too narrow.", "r²SCAN+U+rVV10 can choose the wrong magnetic order, or give one to a crystal that really has none."], "caution": "Some of these results are doubtful; see the notes after them.", "structure": {"cell": {"a": 3.826, "b": 11.732, "c": 6.095}, "sites": [["Fe", "2a", 0, 0, 0], ["I", "4d", 0, 0.3416, 0.3919], ["Br", "2a", 0, 0, 0.3795]], "relaxed_in": "r²SCAN+U+rVV10 (U = 2.5 eV on Fe)", "starting_structure": "a calculated one from the Alexandria database"}, "values": {"electron_mass_mₑ": 1.5, "electron_masses_by_direction_mₑ": {"along a": 0.95, "along c": 1.1, "along b": 7.7}, "electron_density_of_states_mass_mₑ": 3.0, "effective_density_of_conduction_states_at_300_K_per_cm3": 1.3e+20, "distance_to_the_next_conduction_band_of_its_spin_eV": 0.19, "hole_mass_mₑ": 0.77, "hole_masses_by_direction_mₑ": {"along a": 0.26, "along b": 20, "along c": "over 50"}, "hole_density_of_states_mass_mₑ": 3.4, "effective_density_of_valence_states_at_300_K_per_cm3": 1.6e+20, "distance_to_the_next_valence_band_of_its_spin_eV": 0.3}, "ground_state": {"method": "r²SCAN+U+rVV10", "program": "dft", "energy_above_hull_meV_per_atom": 137, "magnetic_order": "antiferromagnetic"}, "notes_on_the_results": {"notes": ["Holes: 0.26 mₑ along a, 20.5 along b and 240 along c, with a harmonic mean of 0.77. Their density-of-states mass, with all bands and valleys, is 3.42 mₑ. At the edge's own wavevector, the next band of its spin lies 0.36 eV lower. Among the states within 0.1 eV of the edge, that vertical distance falls to about 0.30 eV.", "The gap of these bands, 0.91 eV, is well under HSE06's, 1.52, but HSE06 can overstate the gaps of such compounds, so either may be the nearer.", "The magnetic cell is twice as large as the crystal's primitive cell. That folds the bands, so the next band can be the same one, brought from another wavevector."]}, "run_times": {"this_property": ["r²SCAN+U+rVV10 single point with band energies, 7 runs (8 atoms, 150 k-points, spin-polarised): from 19 s (bands at 48 k-points) to 65 s (bands at 248 k-points) on 16 vCPUs (Intel Xeon), summing to 5.1 min.", "BoltzTraP2, band interpolation and Boltzmann transport (8 atoms, 12 bands, 779 irreducible k-points): 20 s on 4 vCPUs (AMD EPYC).", "Together these used 83 vCPU-minutes."]}}